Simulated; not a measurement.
{"formula": "Cs2Sn(NH2)6", "space_group": "P-3", "property": "point defect", "of": {"defect": "Cs vacancy"}, "method": {"name": "r²SCAN+rVV10 supercell at one k-point, searched from several starting structures in PBEsol, corrected for its size, and set against HSE06's band edges", "program": "VASP 6.6.1, with our DFT code for the band edges and the permittivity, and pydefect 0.10.1 for the correction", "known_error": "This sort of defect wasn't checked systematically, but donors' levels deeper than 0.1 eV were 0.4 eV from measured ones on average, and anion vacancies' 0.6 eV, and localised holes were up to 0.8 eV too deep; formation energies were 0.5 eV off for Schottky and Frenkel pairs, nearly all in halides, and a like calculation of neutral oxygen vacancies was 0.8 eV off."}, "notes": ["Charges from +1 to −1 were calculated, in a supercell of 126 atoms whose images lie 11.9 Å apart. There, at one mean-value k-point, away from Γ, VASP relaxed five defect structures with PBEsol, and then, with r²SCAN+rVV10, the best at each charge that the defect held. A relaxation stops, often at its first step in the second functional, once it is predicted to gain under 4 meV more in the first or 8 meV in the second, and that gain is counted. One that runs out of steps may have up to 50 meV left. The size correction (after Kumagai and Oba) uses a static permittivity of 5.7 to 6.5 by axis.", "The remaining notes are on the crystal's structure and ground state.", "The gap in r²SCAN+rVV10 is typically 20 to 30% too narrow, by our tests."], "caution": "Some of these results are doubtful; see the notes after them.", "structure": {"cell": {"a": 6.869, "c": 5.554}, "sites": [["Cs", "2d", "1/3", "2/3", 0.2402], ["Sn", "1a", 0, 0, 0], ["N", "6g", 0.1071, 0.3028, 0.7824], ["H", "6g", 0.0682, 0.2584, 0.6064], ["H", "6g", 0.1269, 0.7226, 0.7853]], "relaxed_in": "r²SCAN+rVV10", "starting_structure": "a calculated one from the Materials Project"}, "values": {"host_band_gap_eV": 4.25, "stable_charges": [0, -1], "further_charges_may_be_stable": true, "transition_levels": [{"charges": "0/-1", "above_valence_band_eV": 1.61, "below_conduction_band_eV": 2.64, "kind": "hole localised at the defect"}], "formation_energy_with_fermi_level_at_valence_band_top_eV": {"0": 2.5, "-1": 4.11}, "formation_energy_with_fermi_level_in_mid_gap_eV": 1.99, "growth_for_these_energies": {"chemical_potentials_from_elements_at_0_K_eV": {"Cs": -0.86}, "in_equilibrium_with": ["solid Cs₄Sn₂₃ from the Materials Project", "solid NH₃ from the Materials Project", "solid Cs(NH₃)NH₂ from the Materials Project"]}, "unpaired_electrons": {"0": 1, "-1": 0}, "capture_of_a_carrier": {"charge_before": 0, "captures": "electron", "zero_phonon_line_eV": 2.64, "relaxation_energy_eV": 1.32, "mean_phonon_energy_meV": null, "huang_rhys_factor": null, "classical_barrier_to_nonradiative_capture_eV": null, "emission_peak_if_radiative_eV": 1.31, "emission_width_at_300_K_eV": 0.73}}, "ground_state": {"method": "r²SCAN+rVV10", "program": "our DFT code", "energy_above_hull_meV_per_atom": 0, "magnetic_order": "none"}, "notes_on_the_results": {"notes": ["Aligned by the mean electrostatic potential, HSE06's valence-band top lies 0.59 eV below r²SCAN+rVV10's, and its conduction-band bottom 0.28 eV above r²SCAN+rVV10's, whose gap is 3.38 eV with the supercell's settings. These values leave out spin–orbit coupling, which narrows the ground state's gap by 0.03 eV. Unless it is said below, a deep level stays put while those edges move, so its depth changes by that edge's shift.", "At the level (0/−1) the hole is localised on a pair of N that were 3.14 Å apart. Its energy is taken from the orbital that it empties, in the distorted cell with that orbital filled, since r²SCAN would spread it out, and moves with the valence-band top from r²SCAN to HSE06. It isn't known whether the defect can turn positive, since no starting structure put a second hole into the first one's distortion.", "At a charge of −1, its 15 nearest H (at first 2.95 to 3.45 Å away) move by up to 0.1 Å outwards and 0.4 Å inwards, and its 6 nearest N (at first 3.14 to 3.35 Å away) move about 0.05 Å outwards. At a charge of 0 the defect has the localised hole. It is shared by two N, which close from 3.14 to 2.62 Å and hold 48% and 42% of its orbital.", "By these energies the crystal can't form from H₂ and N₂ at 1000 K and 1 bar (−0.71 eV for H and −1.03 eV for N), so the growth that needs the least of those gases is taken, whether or not it is the best.", "At a charge of 0 the defect can capture an electron from the conduction-band bottom, which frees 2.64 eV. The atoms then rearrange, by 5.7 amu^½ Å in mass-weighted distance, and give 1.32 eV to phonons, so the emission peaks at 1.31 eV. Of that relaxation, 0.29 eV is the correction for the cell's size, mostly for the ions' polarisation beyond it. The motion and its forces are only those within the cell. An atom moves by 1.5 Å or more, so that distance is too long if a like site lies nearer. By the forces that set off that motion, the phonons' mean energy is 59 meV, and so the Huang–Rhys factor is 22. That makes the band 0.66 eV wide at half its height in the cold, and 0.73 eV at 300 K. The two states' parabolas cross 0.33 eV up, which is the classical barrier to capture without light. Any error in HSE06's gap passes into these energies. One pair of parabolas doesn't describe so long a move, so the phonons' energy, the Huang–Rhys factor and the barrier can't be trusted. In our tests in GaN, this method's emission peaks were 0.15 to 0.9 eV too low.", "By this method a hole also traps itself in the perfect crystal, by 0.60 eV, so no more than the rest of its depth binds it to the defect.", "With the Fermi level less than 0.14 eV below the conduction-band bottom its energy is below zero, so it would form until it had pushed the Fermi level back.", "HSE06 often makes so wide a gap too narrow, by a few tenths of an eV or, in the widest, by over 2 eV, so levels may lie further from one edge or both than is given, and one just inside the true gap may be missed. The edges' error also passes into the formation energies of charged states, and of those with a shallow or localised carrier."]}, "run_times": {"this_property": ["Our DFT code, r²SCAN single point (21 atoms, 4×4×4 k-mesh): 10 s on 4 vCPUs (AMD EPYC).", "Our DFT code, r²SCAN single point (21 atoms, 180 k-points): 7 s on 16 vCPUs (AMD EPYC).", "Our DFT code, r²SCAN single point with band energies (21 atoms, 4×4×4 k-mesh, bands at 62 k-points): 8 s on 16 vCPUs (AMD EPYC).", "Our DFT code, r²SCAN single point with band energies (21 atoms, 4×4×4 k-mesh, bands at 3 k-points): 8 s on 4 vCPUs (AMD EPYC).", "Our DFT code, HSE06 single point (21 atoms, 36 k-points): 24 s on 16 vCPUs (AMD EPYC).", "Our DFT code, r²SCAN single point with band energies (21 atoms, 96 k-points, bands at 4 k-points): 12 s on 4 vCPUs (Intel Xeon).", "Our DFT code, r²SCAN DFPT Γ-point phonons, permittivity and Born charges with their ground state (21 atoms, 4×4×4 k-mesh, further k-points of its own for the field's response): 22 s on 16 vCPUs (AMD EPYC).", "pydefect, finite-size charge corrections, 14 runs: 2 to 3 s each on 4 vCPUs (AMD EPYC), summing to 38 s.", "Its runs, timed or not, include those on the perfect crystal, and any on an element, but not those behind its hull of competing phases."]}}